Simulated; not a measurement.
{"formula": "Hf2Co3Si4", "space_group": "Pbcn", "property": "surface energy and work function", "of": {"face": "(0 0 1)", "terminations": ["half a plane of Hf, with Si at 0.56 Å beneath it as cut", "half a plane of Hf, with Si at 1.05 Å beneath it as cut"]}, "method": {"name": "r²SCAN on a slab", "program": "dft", "known_error": "In our r²SCAN tests, work functions were 0.2 eV too low on average and up to 0.7 (37 faces of 16 crystals), and five elements' mean surface energies within 21% of measurement; compounds' are untested."}, "notes": ["The slab has no spin, so any moment that Co would take up at the face is left out.", "The surface stress is rough: in our test on one face of a metal, it went from 0.8 to 1.9 N/m with the mesh and the thickness.", "The cut leaves half of one plane on each side, and a face that ends in a whole plane can have very different values.", "The cut breaks 23.2 Hf–Si (2.72 to 3.03 Å), 17.4 Hf–Co (2.66 to 3.05 Å), 11.6 Co–Si (2.30 to 2.47 Å) and 2.9 Hf–Hf (3.14 Å) bonds per nm², for the two new faces together.", "The slab's two sides differ, so its energy and stress are their means, and any pair of numbers is in the order of the terminations.", "The slab is bare and stoichiometric. A learned potential (PET-OMat) chose its cut and starting positions, from which r²SCAN relaxed it, with its middle held. A reconstruction may have been missed, and no other thickness was tried.", "The values leave out spin–orbit coupling."], "values": {"mean_surface_energy_J_per_m2": 2.31, "work_function_eV": [3.76, 3.73], "mean_tensile_surface_stress_averaged_over_directions_N_per_m": 1.0, "outer_atoms_move_out_from_slab_middle_A": [{"Hf": -0.19}, {"Hf": -0.32}]}, "structure": {"cell": {"a": 6.681, "b": 5.158, "c": 13.584}, "sites": [["Hf", "8d", 0.1015, 0.23, 0.1456], ["Co", "4c", 0, 0.7237, 0.25], ["Co", "8d", 0.2227, 0.0066, 0.4818], ["Si", "8d", 0.0178, 0.2846, 0.5685], ["Si", "8d", 0.2463, 0.0208, 0.8133]], "relaxed_in": "r²SCAN", "starting_structure": "a calculated one from the Materials Project", "slab": {"atoms": 72, "thickness_A": 13.6, "surface_cell": {"a": 5.16, "b": 13.36, "gamma": 90.0}}}, "ground_state": {"method": "r²SCAN", "program": "dft", "energy_above_hull_meV_per_atom": 0, "magnetic_order": "none"}, "notes_on_the_results": {"notes": ["Another cut of this face gives 2.31 J/m², as the mean of its two sides.", "The remaining notes are on the crystal's structure and ground state.", "An estimate puts this formula's other structure higher. It rests on a stored DFT result in the DFT code's r²SCAN."]}, "run_times": {"this_property": ["The learned potential PET-OMat, first guess at the structure, which DFT may not use (36 atoms): 8 s on 4 vCPUs (Intel Xeon).", "The learned potential PET-OMat, screening and relaxations of candidate slabs, 4 runs: from 87 s (at most 112 atoms, 1 face) to 5.7 min (at most 112 atoms, 11 faces) on 16 vCPUs, summing to 11 min.", "r²SCAN relaxation in a fixed cell, 6 runs (cell with vacuum): from 1.9 min (36 atoms, 42 k-points, 6 steps) to 5.6 min (108 atoms, 15 k-points, 6 steps) on 16 vCPUs (Intel Xeon), summing to 23 min.", "r²SCAN single point, 10 runs: from 85 s (36 atoms, 495 k-points) to 6.3 min (108 atoms, 28 k-points, cell with vacuum) on 16 vCPUs, summing to 31 min.", "Together these used 17 vCPU-hours.", "These runs were for 6 cuts of its faces together."]}}